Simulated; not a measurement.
{"formula": "Y3Al5O12", "space_group": "Ia-3d", "property": "point defect", "of": {"defect": "Ti on Al's site", "site": ["Al", "16a", 0, 0, 0]}, "method": {"name": "DD-RSH-CAM supercell at one k-point, with the atoms relaxed from where r²SCAN left them after a search in PBEsol, and corrected for its size, with r²SCAN's changes of energy in a larger supercell of 160 atoms", "program": "Our DFT code for the hybrid's energies, with VASP 6.6.1 for the search and the defect's orbitals, our DFT code for the band gap and the permittivities, and pydefect 0.10.1 for the correction", "known_error": "Only four levels of V to Ni in semiconductors were checked, which were 0.5 eV from measured ones on average and up to 1.2; those tests had no larger supercell and no relaxation in the hybrid. This method failed a later check on 3d metals on a host atom's site, though it would have passed without the cases in Ge. It missed 4 of 13 measured levels, and we allowed at most a fifth. With each missed one put at a band edge, it was off by 27% of the gap on average, and a guess of mid-gap by 28%. That leaves out 32 more, which it hadn't settled or hadn't been run for. Of the 8 in hosts other than Ge it missed 1, and was off by 19%, against that guess's 23%. Those checks against measurement, and any on this hybrid's levels in the notes, took its energies from VASP, and weren't repeated with our DFT code's, which are used here."}, "notes": ["Where Ti has a partly filled d or f shell, its levels are less sure, since its starting structures and spins come from semilocal functionals, and a hybrid too can misplace such a shell.", "Each charge's spin was chosen at a k-point that splits degenerate levels, and in PBEsol unless another came close there, so a higher one may be the true one. Only the nearest neighbours are listed, so longer bonds may be left out. An element's sites are numbered in the order in which the structure lists them.", "The remaining notes are on the crystal's structure and ground state.", "The gap in r²SCAN is typically 20 to 30% too narrow, by our tests."], "caution": "Some of these results are doubtful; see the notes after them.", "structure": {"cell": {"a": 12.01}, "sites": [["Y", "24c", 0.125, 0, 0.25], ["Al", "16a", 0, 0, 0], ["Al", "24d", 0.375, 0, 0.25], ["O", "96h", 0.0307, 0.0504, 0.6489]], "relaxed_in": "r²SCAN", "starting_structure": "a measured one from the Crystallography Open Database"}, "values": {"host_band_gap_eV": 8.13, "stable_charges": [1, 0, -1], "transition_levels": [{"charges": "+1/0", "above_valence_band_eV": 5.01, "below_conduction_band_eV": 3.12}, {"charges": "0/-1", "above_valence_band_eV": 7.35, "below_conduction_band_eV": 0.77}], "capture_of_a_carrier": {"charge_before": 0, "captures": "hole", "zero_phonon_line_eV": 5.01, "relaxation_energy_eV": 1.32, "mean_phonon_energy_meV": 83, "huang_rhys_factor": 16.0, "classical_barrier_to_nonradiative_capture_eV": 2.57, "emission_peak_if_radiative_eV": 3.68, "emission_width_at_300_K_eV": 0.81}}, "ground_state": {"method": "r²SCAN", "program": "our DFT code", "energy_above_hull_meV_per_atom": 0, "magnetic_order": "none"}, "notes_on_the_results": {"notes": ["Charges from +1 to −1 were calculated, in a supercell of 80 atoms whose images lie 10.4 Å apart. There, at one mean-value k-point, away from Γ, VASP relaxed 28 defect structures with PBEsol, and then, with r²SCAN, the best at each charge that the defect held. A relaxation stops, often at its first step in the second functional, once it is predicted to gain under 4 meV more in the first or 8 meV in the second, and that gain is counted. One that runs out of steps may have up to 50 meV left. The size correction (after Kumagai and Oba) uses a static permittivity of 11.1. Each of two sites of Al had its own search through the charges. The numbers here are for the site Al1, on which the defect costs least in r²SCAN, to within 0.05 eV, at a charge of 0.", "VASP then relaxed the perfect cell and three of the defect's structures in DD-RSH-CAM, on the same lattice. The perfect cell's atoms moved by up to 0.02 Å, which gained 0.08 eV, and the defect's structures were given the same moves beforehand. The valence-band top is the perfect cell's highest level, moved by r²SCAN's step from its k-point to the true top. The gap of 8.13 eV is DD-RSH-CAM's by our DFT code on r²SCAN's structure, plus the 0.02 eV by which relaxing widened it at the cell's k-point. DD-RSH-CAM's share of exact exchange falls from 100% at short range to 29% at long range, which is the inverse of the crystal's electronic permittivity, and is half way between at 0.3 Å. Our DFT code then relaxed each of VASP's DD-RSH-CAM supercells further, with its own PAW files, starting from VASP's spins, and sought no other spin. The hybrid's structures, energies and forces, the potentials for its size corrections and the perfect cell's moves, gain and levels are all our DFT code's. VASP's runs give only the shapes and heights of the defect's orbitals, which decide whether a state counts, and the atoms' shares of the spin.", "With r²SCAN, VASP also relaxed the states that are stable or nearly so in a larger supercell, of 160 atoms whose images lie 12.0 Å apart, and corrected them likewise. That changed their energies by 0.00 eV at +1, −0.02 eV at 0 and −0.05 eV at −1. DD-RSH-CAM wasn't run in that cell, and its energies at those charges are given the same changes.", "As the Fermi level rises through the gap, the defect's charge goes from +1 to 0, then −1. (+1/0) lies 5.01 eV above the valence-band top and 3.12 eV below the conduction-band bottom. (0/−1) lies 7.35 eV above the valence-band top and 0.77 eV below the conduction-band bottom.", "Counting from the valence-band top, the study from r²SCAN's energies, in HSE06's gap of 6.3 eV, has (+1/0) at 4.53 eV; (0/−1) at 6.03 eV. That puts (+1/0) 1.73 eV and (0/−1) 0.23 eV below HSE06's conduction-band bottom. That study's figures are by VASP.", "At a charge of +1, it has 6 O at 1.94 Å, where Al had 6 O at 1.92 Å. At a charge of 0, with one unpaired electron and 94% of the atoms' spin on one Ti, it has 6 O at 1.99 to 2.06 Å, where Al had 6 O at 1.92 Å. At a charge of −1, with two unpaired electrons and 96% of the atoms' spin on one Ti, it has 6 O at 2.14 Å, where Al had 6 O at 1.92 Å.", "At a charge of 0 the defect can capture a hole from the valence-band top, which frees 5.01 eV. The atoms then move, and give 1.32 eV to phonons, so the emission peaks at 3.68 eV. Of that relaxation, 0.45 eV is the correction for the cell's size, mostly for the ions' polarisation beyond it. The motion and its forces are only those within the cell. By the forces that set off that motion, the phonons' mean energy is 83 meV, and so the Huang–Rhys factor is 16. That makes the band 0.78 eV wide at half its height in the cold, and 0.81 eV at 300 K. The two states' parabolas cross 2.6 eV up, which is the classical barrier to capture without light. Any error in DD-RSH-CAM's gap passes into these energies. Stiff modes rule the phonons' mean energy, so the Huang–Rhys factor is a lower bound. This isn't the light of a transition within Ti's own d or f shells, which wasn't calculated. This hybrid's light wasn't checked against measurement.", "The levels on the other site are only for information, and are from r²SCAN's energies in the first supercell, counted from HSE06's valence-band top. On Al2 it costs 0.41 eV more in mid-gap, and has (+1/0) at 4.87 eV; (0/−1) at 5.81 eV.", "In the study in r²SCAN, the last electron at a charge of −1 is bound hardly more deeply, if at all, than one that traps itself in the perfect crystal, which gains perhaps 0.25 eV with its self-interaction avoided. So it may belong or pass to the host, and that charge may not be stable. In our tests on nine oxides of Zn, Cd or main-group metals, DD-RSH-CAM's gap was always wider than the measured one, by 0.7 eV on average. So this gap may be too wide, and levels may lie nearer one edge or both than is given.", "The functionals r²SCAN, HSE06 and DD-RSH-CAM agree that this defect can turn positive (a donor level) or negative (an acceptor level), and that it is stable at a charge of +1, 0 and −1. A level counts here however deep it is, and needn't dope the crystal. Of the levels that can be compared, (+1/0) differs most: r²SCAN, HSE06 and DD-RSH-CAM put it 72%, 65% and 62% of the way up their gaps, and differ by 10% of the gap. These results aren't independent: each hybrid starts from r²SCAN's structures and spins and tries no other charge, and r²SCAN takes HSE06's band edges. For r²SCAN this comparison takes VASP's results."]}, "run_times": {"this_property": ["Our DFT code, r²SCAN DFPT permittivity and Born charges with their ground state (80 atoms, 3×3×3 k-mesh, further k-points of its own for the field's response): 52 s on 16 vCPUs (Intel Xeon).", "Our DFT code, RPA@r²SCAN dielectric matrix at one q-point with its ground state (80 atoms, 1 k-point, 3,614 empty bands, 100 eV screening cutoff): 3.1 min on 16 vCPUs (AMD EPYC).", "Our DFT code, DD-RSH-CAM single point (80 atoms, 2×2×2 k-mesh): 2.1 min on 16 vCPUs (AMD EPYC).", "Our DFT code, DD-RSH-CAM's screened stand-in single point with band energies (80 atoms, 2×2×2 k-mesh, bands at 1 k-point): 2.2 min on 32 vCPUs (AMD EPYC).", "Our DFT code, r²SCAN single point (80 atoms, 3×3×3 k-mesh): 9 s on 16 vCPUs (AMD EPYC).", "Our DFT code, HSE06 single point with band energies (80 atoms, 2×2×2 k-mesh, bands at 1 k-point): 2.5 min on 32 vCPUs (AMD EPYC).", "Our DFT code, r²SCAN single point with band energies (80 atoms, 3×3×3 k-mesh, bands at 4 k-points): 14 s on 16 vCPUs (AMD EPYC).", "Our DFT code, r²SCAN DFPT Γ-point phonons, permittivity and Born charges with their ground state (80 atoms, 3×3×3 k-mesh, further k-points of its own for the field's response): 4.8 min on 16 vCPUs (AMD EPYC).", "pydefect, finite-size charge corrections, 39 runs: 1 to 4 s each on 4 vCPUs (AMD EPYC), summing to 96 s.", "Our DFT code, DD-RSH-CAM single point of a supercell, 2 runs (80 atoms, 1 k-point): 7.2 to 8.0 min each on 4 vCPUs (Intel Xeon).", "Our DFT code, DD-RSH-CAM further relaxation of a supercell's atoms, 4 runs (80 atoms, 1 k-point): from 15 min (3 steps) to 3.1 h (spin-polarised, 5 steps) on 4 vCPUs (Intel Xeon), summing to 4.5 h.", "Its runs, timed or not, include those on the perfect crystal, and the semilocal search for the defect's structures."]}}